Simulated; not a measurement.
{"formula": "Mg8RhZn2", "space_group": "C2/m", "property": "Bader charges", "method": {"name": "r²SCAN, with Bader's analysis of the density", "program": "our DFT code", "known_error": "In our tests on over 100 crystals, our DFT code's and VASP's mean charges of an element differed by 0.01 e in the median, and by about 0.3 e at most, in perchlorates, where our DFT code's match a calculation with all the electrons."}, "notes": ["A Bader charge is not an oxidation state: in a salt it's usually smaller, and in an alloy it also counts how the atoms share the space.", "Our own script averages the atoms' charges, and gives any maximum of the density on a bond between two like atoms of a non-metal or metalloid to those atoms.", "Electrons between the atoms, as in an electride, count as an atom's unless the density has a maximum there."], "structure": {"cell": {"a": 15.102, "b": 4.576, "c": 6.639, "beta": 113.35}, "sites": [["Mg", "4i", 0.1051, 0, 0.4295], ["Mg", "4i", 0.1608, 0, 0.9245], ["Mg", "4i", 0.3198, 0, 0.7565], ["Mg", "4i", 0.4793, 0, 0.2164], ["Rh", "2a", 0, 0, 0], ["Zn", "4i", 0.3153, 0, 0.3269]], "relaxed_in": "r²SCAN", "starting_structure": "a calculated one from the Alexandria database"}, "values": {"mean_charges_e": {"Mg": 1.39, "Rh": -5.07, "Zn": -3.05}, "mean_basin_volumes_Å3": {"Mg": 8.0, "Rh": 57.8, "Zn": 44.2}}, "ground_state": {"method": "r²SCAN", "program": "our DFT code", "energy_above_hull_meV_per_atom": 50, "magnetic_order": "none"}, "run_times": {"this_property": ["Our DFT code, r²SCAN single point with Bader charges (11 atoms, 432 k-points): 18 s on 16 vCPUs (AMD EPYC)."]}}